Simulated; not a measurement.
{"formula": "Li4Ge9O20", "space_group": "C2", "property": "electric field gradients and quadrupole couplings", "method": {"name": "r²SCAN", "program": "dft", "known_error": "In our tests on 74 crystals, 83 quadrupole couplings of various elements lay typically 10% from the measured ones, and within 25% four times in five, though small ones can be far off."}, "notes": ["The gradients are for atoms at rest. Vzz is the tensor's principal value of largest size. A coupling is the size of eQVzz/h, for the isotope's tabulated quadrupole moment Q (Stone, IAEA, INDC(NDS)-0833, 2021). A site's number counts its element's sites in the structure's order.", "The remaining notes are on the crystal's structure and ground state.", "The gap in r²SCAN is typically 20 to 30% too narrow, by our tests."], "caution": "Some of these results are doubtful; see the notes after them.", "structure": {"cell": {"a": 12.392, "b": 7.943, "c": 7.509, "beta": 90.58}, "sites": [["Li", "2a", 0, 0, 0], ["Li", "2a", 0, 0.3835, 0], ["Li", "4c", 0.1944, 0.7973, 0.6237], ["Ge", "2b", 0, 0.4357, 0.5], ["Ge", "4c", 0.0957, 0.0872, 0.3312], ["Ge", "4c", 0.0989, 0.6861, 0.24], ["Ge", "4c", 0.1525, 0.1644, 0.707], ["Ge", "4c", 0.2368, 0.5103, 0.9516], ["O", "4c", 0.0077, 0.1995, 0.7838], ["O", "4c", 0.0144, 0.5761, 0.6797], ["O", "4c", 0.0677, 0.8959, 0.2002], ["O", "4c", 0.1114, 0.9967, 0.5435], ["O", "4c", 0.1127, 0.5862, 0.0327], ["O", "4c", 0.1169, 0.3077, 0.4958], ["O", "4c", 0.1727, 0.9882, 0.8698], ["O", "4c", 0.1968, 0.3129, 0.8795], ["O", "4c", 0.2063, 0.6624, 0.3886], ["O", "4c", 0.221, 0.1379, 0.2282]], "relaxed_in": "r²SCAN", "starting_structure": "a calculated one from the Materials Project"}, "values": {"sites": {"Li1": {"Vzz_1e21_V_per_m2": -0.112, "asymmetry": 0.09, "Vzz_axis": "at 32° to its shortest bond (to O)", "isotope": "7Li", "quadrupole_coupling_size_MHz": 0.108, "highest_NQR_line_MHz": 0.054}, "Li2": {"Vzz_1e21_V_per_m2": -0.101, "asymmetry": 0.41, "Vzz_axis": "along b", "isotope": "7Li", "quadrupole_coupling_size_MHz": 0.098, "highest_NQR_line_MHz": 0.05}, "Li3": {"Vzz_1e21_V_per_m2": 0.24, "asymmetry": 0.68, "Vzz_axis": "at 86° to its shortest bond (to O)", "isotope": "7Li", "quadrupole_coupling_size_MHz": 0.232, "highest_NQR_line_MHz": 0.125}, "Ge1": {"Vzz_1e21_V_per_m2": -3.92, "asymmetry": 0.86, "isotope": "73Ge", "quadrupole_coupling_size_MHz": 18.6, "highest_NQR_line_MHz": 2.9}, "Ge2": {"Vzz_1e21_V_per_m2": -10.9, "asymmetry": 0.76, "isotope": "73Ge", "quadrupole_coupling_size_MHz": 51.6, "highest_NQR_line_MHz": 8.18}, "Ge3": {"Vzz_1e21_V_per_m2": 4.41, "asymmetry": 0.1, "isotope": "73Ge", "quadrupole_coupling_size_MHz": 20.9, "highest_NQR_line_MHz": 3.48}, "Ge4": {"Vzz_1e21_V_per_m2": 3.58, "asymmetry": 0.98, "isotope": "73Ge", "quadrupole_coupling_size_MHz": 17.0, "highest_NQR_line_MHz": 2.59}, "Ge5": {"Vzz_1e21_V_per_m2": -4.66, "asymmetry": 0.93, "isotope": "73Ge", "quadrupole_coupling_size_MHz": 22.1, "highest_NQR_line_MHz": 3.41}, "O1": {"Vzz_1e21_V_per_m2": 9.6, "asymmetry": 0.99, "isotope": "17O", "quadrupole_coupling_size_MHz": 5.94, "highest_NQR_line_MHz": 1.57}, "O2": {"Vzz_1e21_V_per_m2": 10.7, "asymmetry": 0.87, "isotope": "17O", "quadrupole_coupling_size_MHz": 6.59, "highest_NQR_line_MHz": 1.78}, "O3": {"Vzz_1e21_V_per_m2": 11.2, "asymmetry": 0.48, "isotope": "17O", "quadrupole_coupling_size_MHz": 6.91, "highest_NQR_line_MHz": 1.99}, "O4": {"Vzz_1e21_V_per_m2": 9.66, "asymmetry": 0.76, "isotope": "17O", "quadrupole_coupling_size_MHz": 5.98, "highest_NQR_line_MHz": 1.64}, "O5": {"Vzz_1e21_V_per_m2": 10.3, "asymmetry": 0.71, "isotope": "17O", "quadrupole_coupling_size_MHz": 6.37, "highest_NQR_line_MHz": 1.77}, "O6": {"Vzz_1e21_V_per_m2": 8.69, "asymmetry": 0.86, "isotope": "17O", "quadrupole_coupling_size_MHz": 5.38, "highest_NQR_line_MHz": 1.46}, "O7": {"Vzz_1e21_V_per_m2": 10.8, "asymmetry": 0.55, "isotope": "17O", "quadrupole_coupling_size_MHz": 6.66, "highest_NQR_line_MHz": 1.9}, "O8": {"Vzz_1e21_V_per_m2": 12.8, "asymmetry": 0.21, "isotope": "17O", "quadrupole_coupling_size_MHz": 7.94, "highest_NQR_line_MHz": 2.36}, "O9": {"Vzz_1e21_V_per_m2": 10.5, "asymmetry": 0.83, "isotope": "17O", "quadrupole_coupling_size_MHz": 6.51, "highest_NQR_line_MHz": 1.77}, "O10": {"Vzz_1e21_V_per_m2": 11.0, "asymmetry": 0.84, "isotope": "17O", "quadrupole_coupling_size_MHz": 6.8, "highest_NQR_line_MHz": 1.85}}}, "ground_state": {"method": "r²SCAN", "program": "dft", "energy_above_hull_meV_per_atom": 32, "magnetic_order": "none"}, "notes_on_the_results": {"notes": ["Where the asymmetry is near 1, Vzz's sign and axis say little."]}, "run_times": {"this_property": ["r²SCAN single point with electric field gradients (33 atoms, 5×5×5 k-mesh): 22 s on 16 vCPUs (AMD EPYC)."]}}